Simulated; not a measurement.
{"formula": "LaMnGa4", "space_group": "Pmma", "property": "Bader charges", "method": {"name": "r²SCAN, with Bader's analysis of the density", "program": "our DFT code", "known_error": "In our tests on over 100 crystals, our DFT code's and VASP's mean charges of an element differed by 0.01 e in the median, and by about 0.3 e at most, in perchlorates, where our DFT code's match a calculation with all the electrons."}, "notes": ["Sites are numbered by element in the order of the structure's list, and are given only where an element's atoms differ by 0.05 e or more.", "A Bader charge is not an oxidation state: in a salt it's usually smaller, and in an alloy it also counts how the atoms share the space.", "Our own script averages the atoms' charges, and gives any maximum of the density on a bond between two like atoms of a non-metal or metalloid to those atoms.", "Electrons between the atoms, as in an electride, count as an atom's unless the density has a maximum there.", "The remaining notes are on the crystal's structure and ground state.", "r²SCAN can give a metal moments that are too large, or that the real one lacks, and can choose the wrong order."], "structure": {"cell": {"a": 7.694, "b": 4.177, "c": 7.119}, "sites": [["La", "2e", 0.25, 0, 0.3651], ["Mn", "2e", 0.25, 0, 0.799], ["Ga", "2a", 0, 0, 0], ["Ga", "2f", 0.25, 0.5, 0.038], ["Ga", "4j", 0.0709, 0.5, 0.6836]], "relaxed_in": "r²SCAN", "starting_structure": "a calculated one from the Alexandria database"}, "values": {"mean_charges_e": {"La": 1.37, "Mn": 0.04, "Ga": -0.35}, "charges_of_unlike_sites_e": {"Ga1": -0.23, "Ga2": -0.26, "Ga3": -0.46}, "mean_basin_volumes_Å3": {"La": 22.6, "Mn": 14.2, "Ga": 19.4}}, "ground_state": {"method": "r²SCAN", "program": "our DFT code", "energy_above_hull_meV_per_atom": 116, "magnetic_order": "antiferromagnetic"}, "run_times": {"this_property": ["Our DFT code, r²SCAN single point with Bader charges (12 atoms, 400 k-points, spin-polarised): 42 s on 16 vCPUs (AMD EPYC)."]}}